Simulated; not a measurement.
{"formula": "NaBa4B10O18ClF2", "space_group": "P2_1/c", "property": "Bader charges", "method": {"name": "r²SCAN, with Bader's analysis of the density", "program": "our DFT code", "known_error": "In our tests on over 100 crystals, our DFT code's and VASP's mean charges of an element differed by 0.01 e in the median, and by about 0.3 e at most, in perchlorates, where our DFT code's match a calculation with all the electrons."}, "notes": ["A Bader charge is not an oxidation state: in a salt it's usually smaller, and in an alloy it also counts how the atoms share the space.", "Our own script averages the atoms' charges, and gives any maximum of the density on a bond between two like atoms of a non-metal or metalloid to those atoms.", "The remaining notes are on the crystal's structure and ground state.", "The gap in r²SCAN is typically 20 to 30% too narrow, by our tests."], "values": {"mean_charges_e": {"Na": 0.89, "Ba": 1.69, "B": 2.43, "O": -1.63, "Cl": -0.82, "F": -0.86}, "mean_basin_volumes_Å3": {"Na": 8.2, "Ba": 24.6, "B": 1.3, "O": 14.1, "Cl": 35.5, "F": 15.8}}, "structure": {"cell": {"a": 6.74, "b": 11.453, "c": 13.118, "beta": 118.99}, "sites": [["Na", "2a", 0, 0, 0], ["Ba", "4e", 0.3023, 0.0319, 0.8034], ["Ba", "4e", 0.3595, 0.2049, 0.5309], ["B", "4e", 0.053, 0.2012, 0.1947], ["B", "4e", 0.1607, 0.7188, 0.6993], ["B", "4e", 0.2172, 0.7274, 0.5263], ["B", "4e", 0.2556, 0.0088, 0.2562], ["B", "4e", 0.4821, 0.191, 0.2877], ["O", "4e", 0.0404, 0.2487, 0.2943], ["O", "4e", 0.0549, 0.0678, 0.196], ["O", "4e", 0.0775, 0.6996, 0.5709], ["O", "4e", 0.1531, 0.7327, 0.4117], ["O", "4e", 0.2644, 0.24, 0.1989], ["O", "4e", 0.2698, 0.6091, 0.764], ["O", "4e", 0.3429, 0.695, 0.2472], ["O", "4e", 0.4455, 0.7432, 0.6023], ["O", "4e", 0.4566, 0.0672, 0.3111], ["Cl", "2c", 0, 0, 0.5], ["F", "4e", 0.3392, 0.0596, 0.0224]], "relaxed_in": "r²SCAN", "starting_structure": "a measured one from the Crystallography Open Database"}, "ground_state": {"method": "r²SCAN", "program": "our DFT code", "energy_above_hull_meV_per_atom": 0, "magnetic_order": "none"}, "run_times": {"this_property": ["Our DFT code, r²SCAN single point with Bader charges (72 atoms, 54 k-points): 65 s on 16 vCPUs (AMD EPYC)."]}}